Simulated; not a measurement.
{"formula": "KNi2Se3", "space_group": "R-3m", "property": "Bader charges", "method": {"name": "r²SCAN, with Bader's analysis of the density", "program": "our DFT code", "known_error": "In our tests on over 100 crystals, our DFT code's and VASP's mean charges of an element differed by 0.01 e in the median, and by about 0.3 e at most, in perchlorates, where our DFT code's match a calculation with all the electrons."}, "notes": ["Sites are numbered by element in the order of the structure's list, and are given only where an element's atoms differ by 0.05 e or more.", "A Bader charge is not an oxidation state: in a salt it's usually smaller, and in an alloy it also counts how the atoms share the space.", "Our own script averages the atoms' charges, and gives any maximum of the density on a bond between two like atoms of a non-metal or metalloid to those atoms."], "structure": {"cell": {"a": 6.968, "c": 19.649}, "sites": [["K", "6c", 0, 0, 0.1986], ["Ni", "3a", 0, 0, 0], ["Ni", "9e", 0.5, 0, 0], ["Se", "18h", 0.1621, 0.8379, 0.6058]], "relaxed_in": "r²SCAN", "starting_structure": "a calculated one, made by putting other elements into a structure from the Materials Project or the Crystallography Open Database and relaxing it with the learned potential PET-OMat"}, "values": {"mean_charges_e": {"K": 0.82, "Ni": 0.38, "Se": -0.53}, "charges_of_unlike_sites_e": {"Ni1": 0.51, "Ni2": 0.34}, "mean_basin_volumes_Å3": {"K": 22.4, "Ni": 13.4, "Se": 29.5}}, "ground_state": {"method": "r²SCAN", "program": "our DFT code", "energy_above_hull_meV_per_atom": 4, "magnetic_order": "none"}, "notes_on_the_results": {"notes": ["The remaining notes are on the crystal's structure and ground state.", "At its size, the gap in r²SCAN is typically 20 to 40% too narrow, by our tests, and can be under half the real one."]}, "run_times": {"this_property": ["Our DFT code, r²SCAN single point with Bader charges (12 atoms, 162 k-points): 58 s on 4 vCPUs (Intel Xeon)."]}}